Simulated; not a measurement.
{"formula": "BaVS3", "space_group": "Cmc2_1", "property": "spontaneous polarisation and its reversal", "method": {"name": "r²SCAN, with a search for a non-polar structure from which the Berry phase could be followed, at 0 K", "program": "The DFT code, with our own scripts for that search", "known_error": "The error of these figures isn't known, since our tests against measurement counted no such run."}, "notes": ["The remaining notes are on the crystal's structure and ground state.", "r²SCAN can choose the wrong magnetic order, or give one to a crystal that really has none."], "caution": "The crystal's structure or ground state is in some doubt; see the notes after the results.", "values": {"spontaneous_polarisation_μC_per_cm2": null, "switching_barrier_upper_bound_meV_per_atom": null, "polar_well_depth_upper_bound_meV_per_atom": null, "ideal_switching_field_upper_bound_MV_per_cm": null}, "structure": {"cell": {"a": 6.793, "b": 11.897, "c": 5.775}, "sites": [["Ba", "4a", 0, 0.165, 0], ["V", "4a", 0, 0.4596, 0.2996], ["S", "4a", 0, 0.3042, 0.4875], ["S", "8b", 0.2332, 0.4353, 1.0017]], "relaxed_in": "r²SCAN", "starting_structure": "a measured one from the Crystallography Open Database"}, "ground_state": {"method": "r²SCAN", "program": "dft", "energy_above_hull_meV_per_atom": 15, "magnetic_order": "antiferromagnetic", "kind_of_order_is_decided_in_this_method": false}, "notes_on_the_results": {"notes": ["No polarisation or barrier is given. The reference is a non-polar structure halfway to the reversed crystal, but it came out with no gap, or one under 0.15 eV, which in a magnet may be a failing of the calculation. Routes that move the atoms far, as a large turn of a group does, or that shear the cell much, as sliding layers do, aren't tried.", "Relaxed with its symmetry held, the reference has space group C222_1, and came out 24.8 meV per atom above the crystal.", "With its own axes and origin, it has a = 6.682 Å, b = 11.814 Å and c = 5.68 Å, with Ba at 4b (0, 0.1708, 0.25), V at 4a (0.4621, 0, 0), S at 4b (0, 0.6615, 0.25) and S at 8c (0.247, 0.4188, 0.2414).", "Another reference, in space group P6_3/mmc, lies 31.7 meV per atom above the crystal. It gives no polarisation, since it came out with no gap, or one under 0.15 eV, which in a magnet may be a failing of the calculation.", "The calculations for the lowest reference didn't settle, so no depth is given for the polar well.", "The remaining notes are on the crystal's structure and ground state.", "Its volume ends 7% larger than in the measured structure from which it began, which is beyond the usual error.", "The magnetic order is undecided, since the lowest states are too close to rank with confidence.", "The gap depends on the order: in r²SCAN and on the same k-points, another state, with a net moment of 1.0 μB per formula unit, has a gap that is 0.05 eV narrower.", "Without a U, the gap in r²SCAN of a compound with moments on an open d shell can be several times too narrow."]}, "run_times": {"this_property": ["The learned potential PET-OMat, screening of polarisation-switching paths (20 atoms, 2 paths): 20 s on 4 vCPUs (AMD EPYC).", "r²SCAN relaxation, 5 runs (20 atoms, spin-polarised): from 42 s (100 k-points, 2 steps) to 4.3 min (48 k-points, 10 steps) on 16 vCPUs, summing to 9.9 min.", "r²SCAN single point (20 atoms, 210 k-points, spin-polarised): 79 s on 16 vCPUs (Intel Xeon).", "Together these used 3.0 vCPU-hours."]}}